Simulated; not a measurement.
{"formula": "Rb2SrSn2S4", "space_group": "C2/m", "property": "band gap", "method": {"name": "HSE06, without phonons or spin–orbit coupling, but for the values that name the coupling", "program": "dft", "known_error": "In our tests on 150 semiconductors to which it gave 1 to 4 eV, HSE06 missed the measured gap by 0.3 eV on average, and was up to about 1 eV too narrow in ionic ones."}, "notes": ["HSE06's band edges were sought on its k-mesh, at points where the ground state's bands lie at or near their edges, and where its own levels pointed to a narrower gap. So a place that symmetry doesn't fix is usually taken from those bands, and is only rough.", "The change that spin–orbit coupling makes to the gap is from HSE06 made self-consistent with it.", "Coordinates of k are in the reciprocal axes of the conventional cell."], "structure": {"cell": {"a": 17.508, "b": 4.085, "c": 8.462, "beta": 118.15}, "sites": [["Rb", "4i", 0.114, 0, 0.539], ["Sr", "2a", 0, 0, 0], ["Sn", "4i", 0.3044, 0, 0.9446], ["S", "4i", 0.1868, 0, 0.2468], ["S", "4i", 0.4542, 0, 0.2034]], "relaxed_in": "r²SCAN+rVV10", "starting_structure": "a calculated one from the Alexandria database"}, "values": {"band_gap_eV": 1.37, "gap_type": "indirect", "valence_top_at": "near k = (0.08, 0.1, 0.2)", "conduction_bottom_at": "Γ", "least_direct_gap_eV": 1.46, "least_direct_gap_at": "Γ", "band_gap_with_spin_orbit_eV": 1.35, "least_direct_gap_with_spin_orbit_eV": 1.45}, "ground_state": {"method": "r²SCAN+rVV10", "program": "dft", "energy_above_hull_meV_per_atom": 36, "band_gap_eV": 1.09, "band_gap_with_spin_orbit_eV": 1.07, "magnetic_order": "none"}, "notes_on_the_results": {"notes": ["At their nearest, the two edges' k-points lie 0.24 Å⁻¹ apart."]}, "run_times": {"this_property": ["HSE06 single point with band energies, 2 runs (9 atoms): 13 s (16 k-points, bands at 1 k-point) and 33 s (80 k-points, bands at 3 k-points) on 16 vCPUs (Intel Xeon).", "HSE06+SOC single point with band energies (9 atoms, 16 k-points, bands at 1 k-point): 70 s on 16 vCPUs (Intel Xeon).", "Together these used 31 vCPU-minutes."]}}